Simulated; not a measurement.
{"material": "amorphous Mg₀.₉Hf₀.₁O₀.₆₇N₀.₂₉ on GaN", "family": "amorphous insulators on GaN and silicon carbide", "design": {"channel": "GaN", "host": "Mg", "guest": "Hf", "share": 0.1, "nitrogen": 0.3}, "what": "one cell of amorphous Mg₀.₉Hf₀.₁O₀.₆₇N₀.₂₉", "formula": "Hf7Mg62N20O46", "method": "Quenched from the melt with the learned potential PET-MAD, which also gave the vibrations, and relaxed with its cell in r²SCAN (our DFT code). The gap with vibrations is from one snapshot, so its difference from the gap at rest is noisy. A gap is at Γ. It passes over one filled level for every 20 anions, and up to as many empty ones that are spread over fewer than ten atoms. The optical permittivity is from r²SCAN in VASP.", "check_against_measurements": {"summary": "Barriers for holes were compared with 18 photoemission values from three groups, mostly of simple oxides on GaN. A change of insulator within one group's values was 0.63 eV off, against 1.03 eV for predicting no change, but among the metal oxides alone it was hardly better than predicting no change. Barriers for electrons failed the same check (1.6 eV off, no better than no change), and oxynitrides, the interface's own dipole and the other properties are unchecked.", "properties": {"barrier for holes": {"bar": "missed, with an error in a change of 0.63 eV, where 0.5 was allowed and predicting no change gives 1.03", "least_change_taken_as_resolved": "0.65 eV"}}, "failed": {"barrier for electrons": "an error in a change of 1.63 eV, against a bar of 0.50 and 1.60 for predicting no change"}}, "known_limit": "Against 12 measured cases on GaN and SiC, ten of this method's conduction edges were within about 0.8 eV, as often high as low. MgO's was about 3 eV too low, and that of an oxide of Al and Ti 1.5 eV too high. So a change in the barrier for electrons between insulators was no better than predicting none.", "caveats": ["By our own rule, a cell is partly crystallised if its cations' strongest Bragg peak is over half a perfect crystal's. Glassy ones have 0.15 to 0.4 of it, and some lie between.", "The hybrid's gaps of these glasses can miss those of real films by about 2 eV either way. Silica's is 9.9 eV against a measured 8.9 (Afanas'ev and Stesmans, 2000), and MgO's barriers on GaN are 2.3 eV for holes and 0.1 for electrons, against a measured 1.2 and 2.8 (Supardan and colleagues, 2019)."], "quench_ps": 14.4, "partly_crystallised": false, "density_g_cm3": 3.833, "optical_permittivity_zz": 3.721, "gap_ev": {"r2scan": 2.341, "hse06": 3.06, "dielectric_dependent_pbe0": 3.925, "dielectric_dependent_pbe0_with_vibrations": 3.628}, "cations": {"Hf": {"anions_around": 5.429, "median_bond_angstrom": 2.085}, "Mg": {"anions_around": 4.339, "median_bond_angstrom": 2.06}}, "largest_force_left_ev_angstrom": 0.028, "structure_from_learned_potential": {"lattice_angstrom": [[11.776, 0.0, 0.0], [0.0, 11.776, 0.0], [0.0, 0.0, 11.776]], "sites_fractional": [["Mg", 0.6134, 0.5478, 0.7848], ["O", 0.0109, 0.0134, 0.057], ["Mg", 0.0378, 0.1076, 0.923], ["O", 0.9992, 0.9599, 0.6127], ["N", 0.6698, 0.0103, 0.8123], ["Mg", 0.103, 0.6176, 0.9393], ["O", 0.7305, 0.8975, 0.2417], ["Mg", 0.8771, 0.9692, 0.1784], ["Mg", 0.5317, 0.9713, 0.9273], ["O", 0.9531, 0.2904, 0.2246], ["N", 0.914, 0.6595, 0.9901], ["Mg", 0.7333, 0.6273, 0.9852], ["Mg", 0.9258, 0.0607, 0.4932], ["Mg", 0.0039, 0.6352, 0.1479], ["N", 0.3743, 0.7851, 0.527], ["O", 0.1523, 0.7835, 0.6832], ["Mg", 0.6262, 0.1608, 0.1018], ["Mg", 0.2305, 0.7484, 0.4265], ["N", 0.047, 0.2739, 0.9648], ["Mg", 0.8568, 0.9853, 0.6984], ["N", 0.9859, 0.8104, 0.1786], ["O", 0.9018, 0.6846, 0.6334], ["Mg", 0.92, 0.6091, 0.425], ["O", 0.7823, 0.4386, 0.02], ["Mg", 0.3819, 0.0, 0.15], ["N", 0.2363, 0.3492, 0.1613], ["O", 0.656, 0.5494, 0.6196], ["N", 0.8489, 0.3949, 0.7704], ["O", 0.9229, 0.9959, 0.3385], ["Mg", 0.1881, 0.3723, 0.7068], ["Mg", 0.5811, 0.3227, 0.2846], ["Mg", 0.5261, 0.6785, 0.0701], ["O", 0.1766, 0.5117, 0.6072], ["Hf", 0.3804, 0.5507, 0.9071], ["O", 0.5974, 0.3177, 0.8323], ["O", 0.0753, 0.2619, 0.6648], ["Mg", 0.1056, 0.0928, 0.6435], ["Mg", 0.612, 0.9563, 0.5853], ["Mg", 0.2787, 0.3261, 0.3374], ["Mg", 0.4766, 0.3693, 0.5274], ["O", 0.1447, 0.0412, 0.8113], ["Mg", 0.4253, 0.5504, 0.3663], ["O", 0.609, 0.7976, 0.6658], ["Mg", 0.5937, 0.9934, 0.2697], ["Mg", 0.7705, 0.5142, 0.1795], ["O", 0.7092, 0.4231, 0.3], ["Mg", 0.8554, 0.3641, 0.3555], ["Mg", 0.1677, 0.3955, 0.9859], ["Mg", 0.1611, 0.5367, 0.4424], ["O", 0.4422, 0.3793, 0.3576], ["Mg", 0.2936, 0.8704, 0.6553], ["N", 0.5478, 0.0101, 0.097], ["Mg", 0.7014, 0.1806, 0.4756], ["Mg", 0.2628, 0.5285, 0.1588], ["Hf", 0.9563, 0.8258, 0.9994], ["Mg", 0.0193, 0.3093, 0.5085], ["Hf", 0.4976, 0.6742, 0.5753], ["O", 0.0808, 0.1327, 0.4692], ["O", 0.9252, 0.5423, 0.2584], ["O", 0.8014, 0.9156, 0.0334], ["Mg", 0.0183, 0.7888, 0.5829], ["Mg", 0.9679, 0.2744, 0.7908], ["O", 0.3883, 0.0133, 0.3249], ["O", 0.8461, 0.7591, 0.3927], ["O", 0.7378, 0.6637, 0.8157], ["N", 0.898, 0.8722, 0.8295], ["Mg", 0.6783, 0.4978, 0.4504], ["Mg", 0.7126, 0.8333, 0.8338], ["Mg", 0.4874, 0.7767, 0.8099], ["Hf", 0.3711, 0.1591, 0.6269], ["O", 0.5745, 0.6324, 0.4165], ["O", 0.1163, 0.7887, 0.9289], ["Mg", 0.0683, 0.4123, 0.2294], ["Mg", 0.654, 0.8649, 0.0933], ["O", 0.6001, 0.902, 0.4216], ["Mg", 0.7725, 0.9098, 0.4052], ["O", 0.2565, 0.0269, 0.5897], ["Mg", 0.7562, 0.3964, 0.6251], ["N", 0.2275, 0.5027, 0.8429], ["Mg", 0.7519, 0.3159, 0.887], ["Mg", 0.9939, 0.1566, 0.3163], ["O", 0.8732, 0.2153, 0.442], ["N", 0.4137, 0.1373, 0.8009], ["O", 0.2667, 0.8839, 0.1191], ["O", 0.0132, 0.575, 0.8013], ["Mg", 0.0741, 0.8871, 0.7879], ["Mg", 0.8242, 0.7498, 0.2235], ["Hf", 0.2196, 0.0537, 0.4025], ["Mg", 0.6172, 0.7413, 0.3025], ["O", 0.109, 0.5286, 0.0819], ["O", 0.4201, 0.5291, 0.5295], ["O", 0.6427, 0.3375, 0.5165], ["Mg", 0.5746, 0.3957, 0.9993], ["Mg", 0.3777, 0.2804, 0.0882], ["Mg", 0.3258, 0.7459, 0.197], ["O", 0.9111, 0.1143, 0.8054], ["Hf", 0.2993, 0.0512, 0.8859], ["N", 0.5306, 0.1204, 0.5771], ["Mg", 0.0071, 0.8308, 0.3491], ["N", 0.3492, 0.6524, 0.0434], ["O", 0.5857, 0.8045, 0.9461], ["Mg", 0.587, 0.1511, 0.7518], ["Mg", 0.3393, 0.5067, 0.664], ["O", 0.3004, 0.1243, 0.0451], ["O", 0.0703, 0.6944, 0.4495], ["N", 0.6859, 0.6725, 0.1513], ["O", 0.5701, 0.5537, 0.9529], ["Mg", 0.9028, 0.699, 0.8036], ["N", 0.2735, 0.6172, 0.3105], ["Mg", 0.4722, 0.1336, 0.4068], ["O", 0.772, 0.0126, 0.5485], ["Mg", 0.4312, 0.3078, 0.8173], ["Mg", 0.7408, 0.6874, 0.6431], ["N", 0.7682, 0.1881, 0.0102], ["N", 0.8817, 0.458, 0.5058], ["Mg", 0.1218, 0.9402, 0.1741], ["Mg", 0.905, 0.4911, 0.9075], ["Mg", 0.4412, 0.8672, 0.3916], ["N", 0.4459, 0.6195, 0.7517], ["O", 0.1244, 0.384, 0.3895], ["O", 0.1465, 0.0994, 0.2503], ["O", 0.5391, 0.2971, 0.1257], ["O", 0.6142, 0.1559, 0.3236], ["O", 0.4034, 0.3863, 0.9589], ["O", 0.4771, 0.7972, 0.2369], ["N", 0.3597, 0.3315, 0.662], ["Mg", 0.1548, 0.1994, 0.1151], ["Mg", 0.2771, 0.8034, 0.9747], ["O", 0.3213, 0.1948, 0.4455], ["Mg", 0.8975, 0.2855, 0.0693], ["Mg", 0.9403, 0.5138, 0.6601], ["Hf", 0.7988, 0.0479, 0.92], ["N", 0.3669, 0.8962, 0.852], ["Mg", 0.1527, 0.6225, 0.7237], ["O", 0.1681, 0.8933, 0.3636]]}, "structure_after_r2scan": {"lattice_angstrom": [[11.939, 0.18, -0.134], [0.18, 11.712, 0.056], [-0.134, 0.056, 11.691]], "sites_fractional": [["Mg", 0.6187, 0.5485, 0.7825], ["O", 0.0027, 0.0041, 0.0496], ["Mg", 0.0371, 0.1061, 0.9255], ["O", 0.9982, 0.9633, 0.6134], ["N", 0.6717, 0.0131, 0.8085], ["Mg", 0.0962, 0.6129, 0.944], ["O", 0.7277, 0.8965, 0.2438], ["Mg", 0.8711, 0.9632, 0.179], ["Mg", 0.5333, 0.9793, 0.9205], ["O", 0.9516, 0.3032, 0.2284], ["N", 0.9126, 0.6557, 0.9892], ["Mg", 0.7323, 0.6388, 0.983], ["Mg", 0.9251, 0.0633, 0.4905], ["Mg", 0.9955, 0.6328, 0.1516], ["N", 0.3729, 0.7858, 0.5286], ["O", 0.1491, 0.7828, 0.6848], ["Mg", 0.6315, 0.1562, 0.0997], ["Mg", 0.2314, 0.7492, 0.4276], ["N", 0.0499, 0.2719, 0.971], ["Mg", 0.857, 0.9908, 0.6964], ["N", 0.981, 0.8084, 0.1809], ["O", 0.9031, 0.6823, 0.632], ["Mg", 0.9197, 0.6128, 0.4347], ["O", 0.7819, 0.4341, 0.0212], ["Mg", 0.386, 0.9839, 0.1513], ["N", 0.245, 0.3452, 0.1611], ["O", 0.6619, 0.5518, 0.6155], ["N", 0.8493, 0.3953, 0.7719], ["O", 0.9216, 0.9983, 0.3361], ["Mg", 0.1947, 0.3757, 0.7094], ["Mg", 0.5853, 0.3201, 0.2826], ["Mg", 0.527, 0.6785, 0.0624], ["O", 0.1852, 0.5157, 0.6077], ["Hf", 0.3815, 0.5477, 0.9072], ["O", 0.6, 0.3099, 0.8335], ["O", 0.082, 0.2664, 0.6687], ["Mg", 0.1063, 0.0939, 0.6428], ["Mg", 0.6114, 0.9616, 0.5837], ["Mg", 0.283, 0.3283, 0.3397], ["Mg", 0.4869, 0.3589, 0.5359], ["O", 0.1436, 0.0411, 0.8131], ["Mg", 0.4259, 0.5436, 0.3681], ["O", 0.6093, 0.7995, 0.6636], ["Mg", 0.59, 0.9938, 0.2687], ["Mg", 0.7601, 0.5175, 0.179], ["O", 0.7051, 0.4252, 0.301], ["Mg", 0.8537, 0.3684, 0.358], ["Mg", 0.1678, 0.3935, 0.9892], ["Mg", 0.1614, 0.5401, 0.4416], ["O", 0.4472, 0.3663, 0.362], ["Mg", 0.2884, 0.8673, 0.659], ["N", 0.5472, 0.0106, 0.0932], ["Mg", 0.7037, 0.1793, 0.4725], ["Mg", 0.2644, 0.5283, 0.1603], ["Hf", 0.9545, 0.8237, 0.0005], ["Mg", 0.0272, 0.3133, 0.5063], ["Hf", 0.4995, 0.6755, 0.5746], ["O", 0.0773, 0.1377, 0.468], ["O", 0.8975, 0.5716, 0.2631], ["O", 0.7978, 0.9102, 0.0312], ["Mg", 0.0148, 0.7889, 0.5822], ["Mg", 0.9741, 0.2772, 0.7929], ["O", 0.3817, 0.0221, 0.3251], ["O", 0.8526, 0.7689, 0.4072], ["O", 0.7407, 0.6639, 0.812], ["N", 0.8957, 0.8735, 0.8266], ["Mg", 0.667, 0.4986, 0.4486], ["Mg", 0.708, 0.8356, 0.823], ["Mg", 0.4838, 0.7754, 0.8102], ["Hf", 0.3684, 0.1586, 0.6255], ["O", 0.5682, 0.6359, 0.4103], ["O", 0.1121, 0.7828, 0.9295], ["Mg", 0.0818, 0.4004, 0.2246], ["Mg", 0.6553, 0.864, 0.0909], ["O", 0.5975, 0.9021, 0.4228], ["Mg", 0.7698, 0.9136, 0.4067], ["O", 0.2549, 0.0266, 0.5905], ["Mg", 0.7682, 0.3947, 0.619], ["N", 0.2263, 0.5027, 0.8534], ["Mg", 0.7559, 0.3088, 0.8837], ["Mg", 0.9869, 0.1587, 0.3122], ["O", 0.8673, 0.2153, 0.4365], ["N", 0.4163, 0.129, 0.8025], ["O", 0.2605, 0.8819, 0.1167], ["O", 0.0134, 0.5704, 0.8023], ["Mg", 0.0702, 0.8882, 0.7878], ["Mg", 0.8233, 0.7387, 0.2378], ["Hf", 0.2155, 0.0567, 0.4001], ["Mg", 0.6074, 0.749, 0.2987], ["O", 0.1068, 0.5257, 0.093], ["O", 0.4364, 0.5225, 0.5309], ["O", 0.6505, 0.3365, 0.519], ["Mg", 0.5823, 0.393, 0.9966], ["Mg", 0.3859, 0.2753, 0.0876], ["Mg", 0.3266, 0.7444, 0.1985], ["O", 0.9096, 0.1194, 0.8061], ["Hf", 0.2993, 0.0476, 0.8848], ["N", 0.5256, 0.1267, 0.5731], ["Mg", 0.0067, 0.8325, 0.3503], ["N", 0.3536, 0.6487, 0.0462], ["O", 0.5877, 0.8053, 0.9395], ["Mg", 0.5879, 0.1535, 0.7459], ["Mg", 0.3454, 0.5064, 0.657], ["O", 0.3045, 0.1195, 0.0438], ["O", 0.0729, 0.6949, 0.4498], ["N", 0.6795, 0.6796, 0.1497], ["O", 0.5733, 0.5533, 0.9501], ["Mg", 0.9031, 0.6993, 0.8031], ["N", 0.2762, 0.6154, 0.313], ["Mg", 0.4661, 0.1463, 0.4007], ["O", 0.7698, 0.0186, 0.5463], ["Mg", 0.4344, 0.3007, 0.8206], ["Mg", 0.7434, 0.6886, 0.6378], ["N", 0.7748, 0.1818, 0.0149], ["N", 0.8957, 0.4536, 0.5071], ["Mg", 0.1169, 0.9378, 0.1747], ["Mg", 0.8982, 0.4923, 0.9087], ["Mg", 0.4374, 0.8761, 0.3972], ["N", 0.4465, 0.618, 0.7496], ["O", 0.1309, 0.3881, 0.3871], ["O", 0.1372, 0.1006, 0.2467], ["O", 0.546, 0.2955, 0.124], ["O", 0.6127, 0.1535, 0.3241], ["O", 0.4116, 0.3836, 0.9587], ["O", 0.4665, 0.8159, 0.2389], ["N", 0.362, 0.3304, 0.6643], ["Mg", 0.1678, 0.1955, 0.1131], ["Mg", 0.2712, 0.7991, 0.9731], ["O", 0.3125, 0.1962, 0.4473], ["Mg", 0.8972, 0.2874, 0.072], ["Mg", 0.942, 0.5115, 0.6634], ["Hf", 0.8023, 0.0438, 0.9187], ["N", 0.3596, 0.8897, 0.8503], ["Mg", 0.1522, 0.6212, 0.7283], ["O", 0.1669, 0.8952, 0.3628]]}, "run_times": ["r²SCAN and HSE06 on the channel's crystal in our DFT code (4 atoms): 11 s on 16 vCPUs (Intel Xeon).", "melt, quench and vibrations of the glass with PET-MAD, 6 runs (135 atoms): 2,556 to 2,738 s each on 4 vCPUs (AMD EPYC).", "r²SCAN relaxation of the glass in our DFT code, 6 runs (135 atoms): 140 to 1,741 s each on 16 vCPUs (AMD EPYC, Intel Xeon).", "levels of the glass in our DFT code, once with HSE06 and twice with dielectric-dependent PBE0, 6 runs (135 atoms): 454 to 996 s each on 16 vCPUs (AMD EPYC, Intel Xeon).", "melt and quench of the insulator on the channel with PET-MAD, 10 runs (313 atoms): 1,336 to 3,132 s each on 16 vCPUs (AMD EPYC).", "r²SCAN relaxation of the stack in our DFT code, 10 runs (403 atoms): 524 to 1,206 s each on 16 vCPUs (AMD EPYC, Intel Xeon)."]}